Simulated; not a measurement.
{"formula": "SrLa5As6", "space_group": "C2/m", "property": "Bader charges", "method": {"name": "r²SCAN+rVV10, with Bader's analysis of the density", "program": "our DFT code", "known_error": "In our tests on over 100 crystals, our DFT code's and VASP's mean charges of an element differed by 0.01 e in the median, and by about 0.3 e at most, in perchlorates, where our DFT code's match a calculation with all the electrons."}, "notes": ["A Bader charge is not an oxidation state: in a salt it's usually smaller, and in an alloy it also counts how the atoms share the space.", "Our own script averages the atoms' charges, and gives any maximum of the density on a bond between two like atoms of a non-metal or metalloid to those atoms.", "Electrons between the atoms, as in an electride, count as an atom's unless the density has a maximum there."], "structure": {"cell": {"a": 7.587, "b": 13.152, "c": 7.581, "beta": 109.5}, "sites": [["Sr", "2a", 0, 0, 0], ["La", "2d", 0, 0.5, 0.5], ["La", "4g", 0, 0.333, 0], ["La", "4h", 0, 0.1651, 0.5], ["As", "4i", 0.2565, 0, 0.7462], ["As", "8j", 0.2447, 0.3294, 0.7464]], "relaxed_in": "r²SCAN+rVV10", "starting_structure": "a calculated one from the Alexandria database"}, "values": {"mean_charges_e": {"Sr": 1.42, "La": 1.67, "As": -1.63}, "mean_basin_volumes_Å3": {"Sr": 19.6, "La": 23.1, "As": 36.9}}, "ground_state": {"method": "r²SCAN+rVV10", "program": "our DFT code", "energy_above_hull_meV_per_atom": 46, "magnetic_order": "none"}, "run_times": {"this_property": ["Our DFT code, r²SCAN+rVV10 single point with Bader charges (12 atoms, 294 k-points): 28 s on 16 vCPUs (AMD EPYC)."]}}